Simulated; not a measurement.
{"formula": "TeSO5", "space_group": "P-1", "property": "band gap under pressure", "method": {"name": "r²SCAN+rVV10, from cells of slightly less and more volume with the shape and atoms relaxed, at 0 K", "program": "dft", "known_error": "In our tests of r²SCAN on nine mostly stiff crystals without moments, the gap's dE/d ln V was on average 1.0 eV from the measured one and its dE/dP 7 meV per GPa, though a soft crystal's error per GPa can be many times that."}, "notes": ["Its molecules, chains or layers are only weakly bound to one another, so the modulus, and any slope per GPa, is rough.", "The slopes leave out spin–orbit coupling, which can change them.", "The remaining notes are on the crystal's structure and ground state.", "The gap in r²SCAN+rVV10 is typically 20 to 30% too narrow, by our tests.", "With spin–orbit coupling a gap in r²SCAN+rVV10 is usually too narrow, so it needn't be nearer the real one than the gap without."], "caution": "Some of these results are doubtful; see the notes after them.", "values": {"gap_slope_with_pressure_meV_per_GPa": null, "gap_slope_with_log_volume_eV": null, "least_direct_gap_slope_with_log_volume_eV": null, "hydrostatic_bulk_modulus_GPa": 42.0}, "structure": {"cell": {"a": 8.175, "b": 8.328, "c": 11.792, "alpha": 82.3, "beta": 71.02, "gamma": 81.26}, "sites": [["Te", "2i", 0.0516, 0.2233, 0.2242], ["Te", "2i", 0.0714, 0.8195, 0.1577], ["Te", "2i", 0.4039, 0.2533, 0.3458], ["Te", "2i", 0.4321, 0.6904, 0.2626], ["S", "2i", 0.1869, 0.3448, 0.601], ["S", "2i", 0.2234, 0.8304, 0.5237], ["S", "2i", 0.2468, 0.388, 0.9565], ["S", "2i", 0.3087, 0.8962, 0.8799], ["O", "2i", 0.0293, 0.8614, 0.5887], ["O", "2i", 0.0819, 0.4856, 0.6545], ["O", "2i", 0.1108, 0.1892, 0.6717], ["O", "2i", 0.1246, 0.9221, 0.8781], ["O", "2i", 0.1403, -0.0041, 0.2154], ["O", "2i", 0.1725, 0.3394, 0.4757], ["O", "2i", 0.1711, 0.5264, 0.0252], ["O", "2i", 0.1991, 0.2313, 0.0376], ["O", "2i", 0.2009, 0.3832, 0.8478], ["O", "2i", 0.2284, 0.6719, 0.2203], ["O", "2i", 0.2583, 0.2749, 0.2438], ["O", "2i", 0.2417, 0.7012, 0.4413], ["O", "2i", 0.2905, 0.9751, 0.4521], ["O", "2i", 0.304, 0.878, 0.0087], ["O", "2i", 0.3024, 0.769, 0.6184], ["O", "2i", 0.3727, 0.3243, 0.5869], ["O", "2i", 0.3914, 0.7377, 0.8286], ["O", "2i", 0.4085, 0.0259, 0.8118], ["O", "2i", 0.446, 0.3749, 0.917], ["O", "2i", 0.4547, 0.4713, 0.3196]], "relaxed_in": "r²SCAN+rVV10", "starting_structure": "a calculated one from the Materials Project"}, "ground_state": {"method": "r²SCAN+rVV10", "program": "dft", "energy_above_hull_meV_per_atom": 0, "band_gap_eV": 3.97, "band_gap_with_spin_orbit_eV": 3.78, "magnetic_order": "none"}, "notes_on_the_results": {"notes": ["With 2% less and more volume (steps of 0.02 in ln V), and the shape and atoms relaxed, the pressure changes by +0.89 and −0.79 GPa, which is a bulk modulus of 42.0 GPa. Each 1% of volume changes a by 0.35%, b by 0.48% and c by 0.25%, and the angles too.", "The r²SCAN+rVV10 gap changes by +39 meV when squeezed and by −47 meV when stretched. Those make no single slope. The squeezed side alone gives a dE/d ln V of −1.97 eV and the stretched side −2.37, and neither counts as a result.", "The least direct gap changes by +35 meV when squeezed and by −44 meV when stretched. Those make no single slope. The squeezed side alone gives a dE/d ln V of −1.76 eV and the stretched side −2.19, and neither counts as a result.", "The remaining notes are on the crystal's structure and ground state.", "The ground state's band edges weren't searched for again with spin–orbit coupling, so its gap with that may be too wide."]}, "run_times": {"this_property": ["r²SCAN+rVV10 relaxation in a fixed cell, 9 runs (56 atoms, 72 k-points): from 62 s (1 step) to 4.4 min (9 steps) on 16 vCPUs (AMD EPYC), summing to 27 min.", "r²SCAN+rVV10 single point with band energies, 3 runs (56 atoms, 18 k-points): from 29 s (bands at 39 k-points) to 39 s (bands at 40 k-points) on 16 vCPUs (AMD EPYC), summing to 97 s.", "Together these used 7.7 vCPU-hours."]}}